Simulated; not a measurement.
{"defect": "a vacancy of O", "passivant": "2 F", "place": "1.8 Å into the amorphous SiO₂ from interface 1, strained Si₀.₇₅Ge₀.₂₅(001) under SiO₂", "stack": "SiO₂ on strained Si₀.₇₅Ge₀.₂₅(001)", "series": ["the passivants of one O vacancy (at O200, a vacancy of O) in a stack of SiO₂ on strained Si₀.₇₅Ge₀.₂₅(001), by the passivant", "2 F at the O vacancy of amorphous SiO₂ in a stack of SiO₂ on strained Si₀.₇₅Ge₀.₂₅(001), by its depth at interface 1, strained Si₀.₇₅Ge₀.₂₅(001) under SiO₂"], "model": "The clean cell has 208 atoms and is 10.9 × 10.9 Å in the plane. It repeats 18 Å of Si₀.₇₅Ge₀.₂₅ and 12 Å of amorphous SiO₂, with no vacuum. In the plane the Si₀.₇₅Ge₀.₂₅ has r²SCAN's lattice constant of Si (a = 5.444 Å). The alloy is ordered, but its atoms that bond to the film's anions are all Si, and so are those that bear H. Its band edges are those of a 16-atom cell of another order, which in r²SCAN lay within 0.06 eV (about 10% of the gap) of the mean of six random 64-atom ones. The film is one small, fully bonded network of about 2.2 g/cm³, which stands in for the glass. The channel's atoms with one, two and three bonds to O number 2, 5 and 2 at interface 1, and 2, 5 and 0 at interface 2. The cell has the bonds of a model of SiO₂ on Si(001). That is one of 48 networks that were annealed by switching bonds under a model of springs, with six H atoms on chosen sorts of site. The learned potential PET-MAD relaxed the lowest, and r²SCAN chose among eight for a low energy, a clean gap, a small field in the channel and a usual density. The cell was aged until 47 anneals and pushes with PET-MAD proposed nothing that r²SCAN put 0.01 eV lower. r²SCAN then relaxed its atoms and its period. A real interface has many local structures, and this is only one. The disorder of so small a cell leaves a built-in field of about 0.5 V/nm in the film, in HSE06, which shifts its levels with depth. The alloy's order has two planes of pure Si and two of half Ge in turn, which a trend with depth will follow. The three planes beside interface 2 have no Ge.", "method": "Plane-wave PAW DFT in our DFT code, with waves that fade out about a cutoff of 510 eV and end at 561, the one k-point (¼, ¼, ¼) and 0.01 eV of Gaussian smearing. The meta-GGA r²SCAN and the screened hybrid HSE06 each relaxed all the atoms, at a fixed lattice. The learned potential PET-MAD, which knows no charge, relaxed 48 starts of the bare defect and 52 with the passivant, and proposed their forms. Rough neutral single points, and then the relaxed states' orbitals, suggested which charges could be stable with the Fermi level between about -1.6 and 2.5 eV on HSE06's scale below. No charge past ±4 was tried, nor past ±2 in a cell that differs from the clean one only by an O atom or an added H. r²SCAN relaxed the likeliest forms, and any that were built by rule, with the charge +2 or 0 when bare and 0 with the passivant. In each charge that the bare defect or the passivated one held, it also relaxed any new form among the lowest two that another learned potential found from those forms and 32 or more distortions. For the bare and the passivated defect that search had two rounds, whose starts and forms are counted together, repeats included. The second had more and other distortions, and handed up to twice as many forms to r²SCAN. HSE06 relaxed the lowest of them, and further starts. Each charge's lowest state was then solved again with a free spin and a search for lower electronic states. A charge counts only if it stays at the defect, and its periodic images are removed by this study's own solution of Komsa and Pasquarello's model for layered dielectrics. The single points are only of the charges that HSE06 holds. So small a cell can't show a shallow level. A layer's band edges are calculated apart, in the same functional on a k-mesh, and lined up by the potential at its inner atoms. They are the bulk material's, and lack a thin layer's confinement, though a monolayer's are those of the lone sheet. A crystal's have r²SCAN's shift from spin–orbit coupling, which nothing else has, and a glass's lie in the tails of its bands. No energy has vibrations or temperature.", "known_errors": "Against 10 measured activation energies of H₂'s reaction with dangling bonds and of the H's loss, with zero-point terms, HSE06 was 0.35 eV off on average (16% of their size). That missed our marks, but beat predicting no change between like cases. The others' mean misses were: HISS 0.36 eV (17%), r²SCAN 0.39 eV (18%). At the Si and Ge of a channel, its barriers counted from H₂ in the gas were on average 0.33 eV too low (21%), and its energies to free an H atom 0.48 eV too high (18%). Some of the measured barriers count from H₂ dissolved in the oxide, which could move that first error by 0.1 eV (6%) either way. Those are all in Si, SiGe, SiC or SiO₂, and no other material's, passivant's or step's energy was checked. r²SCAN's anharmonic X–H stretches were on average 2.6% from 12 measured ones, some of them on free surfaces. That failed our check, as it did no better between like cases than predicting no change. Against 10 measured levels of dangling bonds at Si and SiC under SiO₂, HSE06 was 0.58 eV off on average (28% of the gap). That failed our check, as it did no better between like cases than predicting no change. On Si its +1/0 levels were on average 0.31 eV too low (28%), and its 0/−1 levels 0.13 eV too high (12%). On SiC those of a C adatom over a second-layer C, which may not be the measured centre, were 2.01 eV too high (62%). Against 46 measured levels of main-group defects in bulk crystals, placed in the middle of such stacks' channels, HSE06 gave a value for 43, and was 0.13 eV off on average (7% of the gap). That missed our marks, but beat predicting no change between like cases. Against 24 measured levels of transition metals placed likewise, HSE06 was 0.18 eV off on average (13% of the gap). That passed our check. Against 9 measured levels in insulators, which are less surely assigned, HSE06 gave a value for 7, and was 0.54 eV off on average (8% of the insulator's calculated gap), mostly too low. That missed our marks, but beat predicting no change between like cases. Against 36 measured valence offsets at insulators, HSE06 was 0.73 eV off on average (36% of their size), mostly too low. That missed our marks, but beat predicting no change between like cases. HSE06's isotropic hyperfine couplings were a median of 22% from 9 measured ones. That missed our marks, but beat predicting no change between like cases. A 4×4 k-mesh moved r²SCAN's formation energies of seven defects by up to 0.03 eV (about 1%) in a stack on Si that is 12 Å wide, and a Si vacancy's by 0.18 eV (about 5%) in one of 11 Å. The search for forms had one round unless the method says two, and it can miss a lower one, above all in a glass. After one round, a harder search put some charge over 0.1 eV lower in r²SCAN in 18 of 70 random defects, by 0.55 eV on average (19% of those formation energies) and up to 1.3. After two, a third round did so in 8 of 50 others, by 0.47 eV on average (23% of those formation energies) and up to 1.0. A state with fewer than two unpaired electrons had our DFT code's light search for lower electronic states, and its standard one lowered none of 180 such states. In 139 defects, VASP's r²SCAN levels on the same structures differed by 0.02 eV on average (0.8% of the first layer's HSE06 gap). In 73 cases drawn at random, a wider search from another seed found a passivated form over 0.1 eV lower in r²SCAN for 21, by up to 3.44 eV (74% of its binding energy). In 69 cases, VASP's r²SCAN binding energy on the same structures differed by 0.03 eV on average (0.5%).", "notes": ["The lone interstitial: In HSE06's charge −1 it brings the new bond Si136–F209.", "Bare: Other charges were tried only in r²SCAN, which gave none that HSE06 took up. This cell can't show a shallow level.", "Bare: The defect may have further levels in its own layer's wider gap, since a charge whose orbital lies in the bands of Si₀.₇₅Ge₀.₂₅ can't be kept on it here.", "With the passivant: No other charge was run, as no form had an orbital at the defect that could take one in that range. This cell can't show a shallow level.", "With the passivant: The defect may have further levels in its own layer's wider gap, since a charge whose orbital lies in the bands of Si₀.₇₅Ge₀.₂₅ can't be kept on it here.", "With the passivant: In charge 0 it lies 3.0 Å into the amorphous SiO₂ from interface 1, strained Si₀.₇₅Ge₀.₂₅(001) under SiO₂."], "conventions": "Edges, levels and orbitals count from each functional's own valence edge of Si₀.₇₅Ge₀.₂₅, where that layer comes nearest to the bare defect, though a lone interstitial inside that layer counts from the edge at its own place. A built-in field makes that edge vary with depth, which moves any energy that changes the charge. A binding energy is what it takes to remove the passivant, and a reaction energy is negative where passivation gives energy off. An energy at an edge or at mid-gap has the Fermi level there in Si₀.₇₅Ge₀.₂₅, and each defect in its lowest held charge. Atoms keep their numbers in the clean stack, added ones follow those, and z runs across the layers. Each near atom is at its periodic image nearest the defect, so a bond may cross the cell's edge. An IAO charge is an atom's charge in our DFT code's intrinsic atomic orbitals.", "band_edges_eV": {"HSE06": {"Si₀.₇₅Ge₀.₂₅": {"valence": 0.0, "conduction": 0.91}, "amorphous SiO₂": {"valence": -3.85, "conduction": 3.62}}, "HISS": {"Si₀.₇₅Ge₀.₂₅": {"valence": 0.0, "conduction": 1.17}, "amorphous SiO₂": {"valence": -4.37, "conduction": 4.17}}, "TASK": {"Si₀.₇₅Ge₀.₂₅": {"valence": 0.0, "conduction": 0.84}, "amorphous SiO₂": {"valence": -3.67, "conduction": 4.83}}, "r²SCAN": {"Si₀.₇₅Ge₀.₂₅": {"valence": 0.0, "conduction": 0.57}, "amorphous SiO₂": {"valence": -3.25, "conduction": 3.11}}, "G₀W₀ from HSE06, in the bulk crystal, on HSE06's scale, with no like correction to the defect's levels": {"known_error": "G₀W₀'s edges aren't shown to be better than the hybrids'. It has no vertex terms or vibrations, its gap of Si is 1.41 eV, or 26% over the 1.12 measured at room temperature, and a start from r²SCAN made seven crystals' gaps 6 to 15% narrower.", "Si₀.₇₅Ge₀.₂₅": {"valence": -0.55, "conduction": 0.63}}}, "binding_energy_eV": {"against 2 free F atoms": {"with both in charge 0": {"HSE06": 10.38, "HISS": 10.83, "r²SCAN": 10.83}, "at the valence edge": {"HSE06": 10.38, "HISS": 10.83, "r²SCAN": 10.83}, "at mid-gap": {"HSE06": 10.38, "HISS": 10.83, "r²SCAN": 10.83}, "at the conduction edge": {"HSE06": 10.38, "HISS": 10.83, "r²SCAN": 10.83}}, "against 2 separate atoms of interstitial F, as found at one place 5.3 Å into the amorphous SiO₂": {"at the valence edge, where HSE06 gives that the charge −1": {"HSE06": 4.92, "r²SCAN": 4.33}, "at mid-gap, where HSE06 gives that the charge −1": {"HSE06": 4.01, "r²SCAN": 3.76}, "at the conduction edge, where HSE06 gives that the charge −1": {"HSE06": 3.1, "r²SCAN": 3.19}}}, "reaction_energy_at_mid-gap_eV": {"exchanging atoms with F₂ molecules": {"HSE06": -8.82, "HISS": -9.53, "r²SCAN": -9.12}, "from 2 HF, giving off H₂": {"HSE06": -3.01, "HISS": -3.45, "r²SCAN": -3.49}}, "effect on the gap of Si₀.₇₅Ge₀.₂₅": {"bare, it is neutral across the gap; with the passivant, it is neutral across the gap": ["HSE06", "HISS", "r²SCAN"]}, "lowest_held_charges_as_the_Fermi_level_rises_through_that_gap": {"bare": {"HSE06": ["0"], "HISS": ["0"], "TASK": ["0"], "r²SCAN": ["0"]}, "passivated": {"HSE06": ["0"], "HISS": ["0"], "r²SCAN": ["0"]}}, "charge_transition_levels_eV": {"bare": "No deep level was found.", "passivated": "No deep level was found."}, "agreement_of_the_functionals": {"spread_of_the_binding_energy_at_mid-gap": "0.45 eV, or 4% of HSE06's binding energy", "all_give_the_reaction_with_the_elements_one_sign": true, "all_give_one_effect_on_the_gap": true}, "bare_at_mid-gap_in_HSE06": [{"charge": "0", "net_spin_moment_mu_B": 0, "atoms": [{"atom": "Si117", "bonds_angstrom": {"O198": 1.622, "O183": 1.628, "O206": 1.641, "Si105": 2.462}, "bond_angles_degrees": [92.7, 104.5, 106.3, 111.8, 119.8, 120.4], "iao_charge": 1.45, "iao_charge_in_the_clean_stack": 1.83}, {"atom": "Si105", "bonds_angstrom": {"O174": 1.68, "Si100": 2.338, "Ge103": 2.436, "Si117": 2.462}, "bond_angles_degrees": [90.4, 97.1, 104.8, 111.8, 117.5, 130.4], "iao_charge": 0.46, "iao_charge_in_the_clean_stack": 1.06}], "distances_across_the_defect_angstrom": {"Si117–Si105": 2.46}, "new_bonds_angstrom": {"Si105–Si117": 2.46}, "largest_move_of_a_host_atom_angstrom": {"within 5 Å": 0.31, "beyond": 0.23}, "included_correction_for_periodic_images_eV": 0.0}], "passivated_in_HSE06": [{"charge": "0", "net_spin_moment_mu_B": 0, "atoms": [{"atom": "F209", "bonds_angstrom": {"Si105": 1.605}, "iao_charge": -0.54}, {"atom": "F210", "bonds_angstrom": {"Si117": 1.58}, "iao_charge": -0.55}, {"atom": "Si117", "bonds_angstrom": {"F210": 1.58, "O206": 1.586, "O198": 1.598, "O183": 1.621}, "bond_angles_degrees": [104.0, 104.8, 109.6, 109.7, 111.7, 116.6], "iao_charge": 1.9, "iao_charge_in_the_clean_stack": 1.83}, {"atom": "Si105", "bonds_angstrom": {"F209": 1.605, "O174": 1.639, "Si100": 2.279, "Ge103": 2.376}, "bond_angles_degrees": [99.9, 103.9, 107.1, 114.8, 115.1, 116.2], "iao_charge": 1.12, "iao_charge_in_the_clean_stack": 1.06}], "distances_across_the_defect_angstrom": {"Si117–Si105": 4.1}, "new_bonds_angstrom": {"Si105–F209": 1.61, "Si117–F210": 1.58}, "largest_move_of_a_host_atom_angstrom": {"within 5 Å": 1.09, "beyond": 0.09}, "included_correction_for_periodic_images_eV": 0.0, "near_atoms_angstrom": {"Si117": [-0.03, 0.12, 1.39], "F209": [0.17, -0.3, -1.56], "O183": [-1.33, -0.59, 0.76], "O206": [0.48, 1.44, 0.67], "O198": [1.15, -0.95, 1.55], "Si105": [0.87, 0.75, -2.56], "Si135": [1.22, 2.59, -0.18], "F210": [-0.49, 0.62, 2.82], "O174": [1.48, 1.96, -1.64], "Si126": [-2.11, -1.77, 1.57], "O201": [3.1, -1.5, -0.06], "O168": [-0.97, -2.57, 2.4], "O147": [-3.12, -1.14, 2.65], "O208": [-1.44, -2.25, -3.41], "Ge103": [2.49, -0.68, -3.57], "Si100": [-0.51, 1.82, -4.03], "Si121": [-3.72, 0.26, 3.19], "O164": [-0.35, -1.39, 4.69], "O143": [1.02, 0.93, 5.05], "O195": [-2.95, 0.86, 4.45], "Si130": [0.12, -0.24, 5.73]}}], "higher_forms_with_the_passivant": {"charge 0": {"r²SCAN": [{"eV_higher": 0.54, "net_spin_moment_mu_B": 0, "new_bonds_angstrom": {"Si105–F209": 1.62, "Si117–F210": 1.6}}, {"eV_higher": 1.41, "net_spin_moment_mu_B": 0, "new_bonds_angstrom": {"Si117–F210": 1.58, "Si125–F209": 1.59}, "broken_bonds_angstrom": {"Ge103–Si125": 3.87}}]}}, "run_times": ["r²SCAN relaxation in our DFT code, 21 runs (207 to 209 atoms): 37 to 272 s each on 16 vCPUs (AMD EPYC, Intel Xeon).", "search of the defect's forms with the learned potential PET-MAD, 6 runs (207 to 209 atoms): 192 to 485 s each on 16 vCPUs (AMD EPYC, Intel Xeon).", "r²SCAN single point with a search for lower states in our DFT code, 3 runs (207 to 209 atoms): 97 to 149 s each on 16 vCPUs (AMD EPYC).", "r²SCAN rough single points on the proposed forms in our DFT code, 11 runs (207 to 209 atoms): 48 to 121 s each on 16 vCPUs (AMD EPYC, AMD EPYC 9755).", "relaxations with a learned potential, and not DFT, 6 runs (207 to 209 atoms): 4 to 14 s each on one shared H100.", "HSE06 relaxation in our DFT code (208 atoms): 221 s on 16 vCPUs (AMD EPYC).", "HSE06 single point with a search for lower states in our DFT code, 2 runs (208 to 209 atoms): 30 to 34 s each on one H100.", "HSE06 relaxation in our DFT code, 2 runs (207 to 209 atoms): 14 to 15 s each on one H200.", "HSE06 single point with a search for lower states in our DFT code, 2 runs (207 to 209 atoms): 31 to 32 s each on one H200.", "HISS single point with a search for lower states in our DFT code, 2 runs (207 to 208 atoms): 50 to 58 s each on one H200.", "TASK single point with a search for lower states in our DFT code, 2 runs (207 to 208 atoms): 91 to 141 s each on 16 vCPUs (AMD EPYC).", "r²SCAN relaxation in our DFT code, 7 runs (209 atoms): 11 to 19 s each on one H100.", "r²SCAN single point with a search for lower states in our DFT code (209 atoms): 15 s on one H100.", "HSE06 relaxation in our DFT code (209 atoms): 16 s on one H100.", "HISS single point with a search for lower states in our DFT code (209 atoms): 54 s on one H100."]}